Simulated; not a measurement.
{"material": "amorphous Ge₄₀Te₄₃S₁₇", "nominal_atomic_percent": {"Ge": 40.0, "S": 17.0, "Te": 43.0}, "how_its_cells_were_made": "A learned potential (a NEP) cooled 6 melts of about 100 atoms (starting temperature 1200 K) at 0.7 K/ps, under 0.3 GPa, and another, PET-MAD, annealed them. VASP, in r²SCAN+rVV10 without spin, then relaxed each glass's atoms and volume at 0 K. The melts were cooled under a load, which was chosen to bring six trial glasses near their measured densities. So fast a quench leaves more disorder than a real glass has, and the composition may really crystallise or unmix.", "cell": "Number 5 of 6. One cell's values scatter about the glass's.", "atoms_in_the_cell": {"Ge": 40, "S": 17, "Te": 43}, "structure": {"method": "A learned potential's quench, last relaxed in r²SCAN+rVV10 by our DFT code.", "cubic_cell_side_angstrom": 14.458, "positions_angstrom": {"Ge": [[9.88, 14.11, 11.11], [4.0, 4.19, 9.54], [8.57, 2.88, 0.12], [11.79, 3.19, 2.11], [8.6, 2.16, 4.16], [11.71, 0.36, 14.37], [13.07, 4.87, 7.16], [2.44, 9.52, 8.69], [14.44, 10.97, 6.56], [9.86, 13.18, 8.81], [13.16, 8.56, 1.33], [5.27, 2.24, 4.92], [11.94, 6.59, 8.88], [4.04, 4.8, 0.76], [7.05, 1.53, 9.94], [5.97, 11.3, 0.77], [10.2, 9.52, 14.14], [11.04, 10.0, 7.47], [10.38, 12.55, 2.4], [2.97, 13.23, 0.36], [1.68, 6.22, 7.9], [9.4, 8.35, 3.98], [1.68, 2.18, 3.02], [0.25, 3.0, 7.78], [0.83, 3.92, 1.34], [11.57, 1.34, 6.7], [2.1, 1.24, 8.48], [12.51, 9.12, 4.3], [3.88, 10.74, 11.66], [9.34, 9.71, 10.43], [10.46, 3.18, 9.33], [2.53, 10.76, 0.79], [8.66, 10.71, 12.6], [2.59, 13.74, 10.17], [12.73, 1.08, 3.06], [2.9, 2.86, 12.64], [6.45, 4.15, 12.28], [5.57, 13.17, 3.91], [11.24, 6.62, 1.68], [4.58, 13.13, 7.16]], "S": [[1.01, 7.87, 9.29], [10.43, 10.25, 4.52], [11.15, 6.95, 4.2], [5.2, 13.25, 14.44], [14.39, 1.7, 4.39], [13.54, 0.08, 1.2], [3.71, 2.63, 0.42], [9.86, 14.36, 1.04], [8.13, 4.9, 13.5], [5.81, 0.16, 5.86], [9.38, 1.87, 11.1], [13.43, 4.73, 2.43], [1.13, 4.51, 9.32], [2.19, 5.71, 1.67], [4.17, 2.13, 8.37], [4.36, 10.54, 2.13], [13.05, 9.02, 6.58]], "Te": [[1.92, 0.0, 12.74], [9.08, 0.77, 7.4], [13.97, 11.77, 3.94], [12.06, 11.0, 0.73], [0.38, 3.71, 13.31], [6.9, 4.29, 9.73], [5.72, 11.23, 5.89], [6.38, 1.52, 2.64], [11.65, 13.82, 4.77], [2.94, 3.46, 4.96], [4.36, 5.73, 12.78], [4.19, 5.95, 7.42], [11.17, 7.27, 13.02], [11.35, 2.92, 13.93], [11.91, 4.93, 10.93], [7.17, 3.66, 5.9], [4.69, 8.97, 9.81], [6.37, 9.57, 13.26], [5.97, 1.59, 12.43], [7.9, 13.21, 12.55], [11.25, 3.71, 5.6], [0.94, 9.59, 2.58], [2.56, 8.99, 13.4], [7.26, 7.7, 5.32], [5.15, 13.17, 9.73], [7.83, 11.51, 2.63], [13.9, 8.09, 13.29], [9.46, 6.7, 7.88], [0.39, 6.03, 5.63], [2.58, 14.14, 2.82], [2.13, 13.8, 6.61], [8.16, 11.22, 8.63], [11.93, 9.17, 9.96], [8.19, 7.39, 10.22], [12.22, 12.41, 8.15], [12.74, 1.6, 9.12], [5.91, 4.91, 2.59], [9.39, 4.23, 2.42], [12.21, 13.57, 12.17], [1.28, 11.38, 10.24], [8.82, 8.02, 1.42], [5.51, 7.64, 3.23], [2.32, 9.73, 6.12]]}}, "density": {"method": "The volume that VASP's r²SCAN+rVV10 gave after the learned potential's quench.", "known_error": "It was about 4% under the measured density in 32 chalcogenide glasses and films.", "g_per_cm3": 4.91}, "thermal_conductivity": {"method": "Calculated by the harmonic theory of Allen and Feldman, in r²SCAN+rVV10 without spin, by our plane-wave PAW DFT code. That relaxed the cell's atoms again at its volume, to 0.003 eV/Å, and found its force constants by perturbation theory, at 300 eV and Γ. They were interpolated to 4×4×4 wavevectors. The long-ranged forces of the Born charges are left out in this cell, and the levels there are smeared by 0.05 eV. A mode's diffusivity sums its couplings to the others by the heat flux, and we gave that sum's delta function a Gaussian's standard deviation of 0.38 meV, which is four spacings of the lower half of the modes. The modes have Bose–Einstein statistics, and the structure is frozen at every temperature. Anharmonicity, the long free paths of sound waves, any electrons' heat and a film's interfaces are left out.", "known_error": "It usually reads low, and it failed its check on changes. For about 35 chalcogenide glasses and films at room temperature, it gave a median of about 0.75 of the measured value, and 0.6 to 1.15 for eight in ten. Most bulk selenides read about 0.7, as did Ge₂Sb₂Te₅, the best-measured film, while one laboratory's films and two Te-rich glasses mostly read high. It followed the changes among bulk Ge–Ga–Se glasses, but among like tellurides it did worse than assuming none. Other temperatures are unchecked, and many such glasses soften or crystallise below 600 K.", "at_300_k_w_per_m_k": 0.153, "along_x_y_and_z_at_300_k_w_per_m_k": [0.16, 0.152, 0.147], "by_temperature_w_per_m_k": {"100 K": 0.141, "150 K": 0.148, "200 K": 0.151, "250 K": 0.152, "300 K": 0.153, "400 K": 0.153, "500 K": 0.154, "600 K": 0.154}, "notes_on_the_results": {"cautions": ["Its response to a field was very uneven, or off by over 10% by the program's estimate, so it was run again without the field."]}}, "run_times": ["r²SCAN+rVV10 relaxation, perturbation theory with a field and Allen–Feldman sums in our DFT code (100 atoms): 879 s on 16 vCPUs (AMD EPYC).", "r²SCAN+rVV10 relaxation, perturbation theory and Allen–Feldman sums in our DFT code (100 atoms): 933 s on 16 vCPUs (AMD EPYC)."]}